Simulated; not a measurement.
{"formula": "Y2MgIr5B2", "space_group": "P4/mbm", "property": "plasma frequency and Fermi velocity", "method": {"name": "r²SCAN", "program": "The DFT code and BoltzTraP2 26.3.1", "known_error": "In our tests on 28 metals, its plasma frequencies missed the measured ones by 13% in the median and were mostly too high, most of all in the magnets Fe and FeSn, at 1.7 and 2.6 times the measured."}, "notes": ["BoltzTraP2 interpolated the bands from 8715 irreducible k-points. The sums over the Fermi surface are at 300 K, without spin–orbit coupling. The plasma frequency is Drude's, unscreened. All electrons are taken to have one mean free path λ, which isn't calculated. Correlations that make electrons heavier are left out."], "values": {"plasma_frequency_eV": 3.48, "rms_fermi_velocity_1e5_m_per_s": 4.75, "resistivity_times_mean_free_path_1e-16_ohm_m2": 21.3, "lowest_plasma_frequency_eV": 3.27, "highest_plasma_frequency_eV": 3.86, "resistivity_times_mean_free_path_along_best_axis_1e-16_ohm_m2": 17.6, "resistivity_times_mean_free_path_along_worst_axis_1e-16_ohm_m2": 23.8}, "structure": {"cell": {"a": 9.725, "c": 3.093}, "sites": [["Y", "4g", 0.1785, 0.6785, 0], ["Mg", "2a", 0, 0, 0], ["Ir", "2c", 0, 0.5, 0.5], ["Ir", "8j", 0.0681, 0.2245, 0.5], ["B", "4g", 0.3776, 0.8776, 0]], "relaxed_in": "r²SCAN", "starting_structure": "a calculated one from the Alexandria database"}, "ground_state": {"method": "r²SCAN", "program": "dft", "energy_above_hull_meV_per_atom": 25, "magnetic_order": "none"}, "notes_on_the_results": {"notes": ["The plasma frequency is 3.27 eV in the ab plane and 3.86 along c, with a root mean square of 3.48. On their own k-mesh, these sums have 0.30 states per eV and atom at the Fermi level.", "The resistivity times λ is 23.8 × 10⁻¹⁶ Ω m² in the ab plane and 17.6 along c, with a harmonic mean of 21.3."]}, "run_times": {"this_property": ["r²SCAN single point with band energies, 28 runs (20 atoms, 144 k-points): from 14 s (bands at 200 k-points) to 97 s (bands at 792 k-points) on 16 vCPUs, summing to 23 min.", "BoltzTraP2, band interpolation and Boltzmann transport, 5 runs (20 atoms, 10 bands): from 3 s (42 irreducible k-points) to 13 s (1,260 irreducible k-points) on 4 vCPUs (AMD EPYC), summing to 30 s.", "BoltzTraP2, band interpolation and Boltzmann transport, 2 runs (20 atoms, 10 bands): 43 s (3,245 irreducible k-points) and 8.0 min (8,715 irreducible k-points) on 32 vCPUs (AMD EPYC).", "Together these used 11 vCPU-hours."]}}